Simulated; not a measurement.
{"property": "formation energy and charge levels of a defect in a 2D semiconductor or insulator", "host": "monolayer WS₂ (2H)", "formula": "WS2", "defect": "C on a site of S beside a vacancy on a site of S in the same plane of atoms", "symbol": "C_S–v_S", "series": ["Atoms on a site of S, beside a vacancy on a site of S in the same plane of atoms, in monolayer WS₂, with what is put in changing", "Monolayers with C on the site of an anion beside a vacancy on the site of an anion in the same plane of atoms, with the host changing"], "method": "Plane-wave PAW DFT in our DFT code, on a free-standing monolayer that repeats only in its plane, with no symmetry and no vibrations. r²SCAN+rVV10 made 74 rough relaxations in a cell of 48 sites at one k-point, from different sites, remade bonds, random moves and net spins, and from the lowest neutral shapes among 120 relaxations in the learned potential PET-MAD and in another. r²SCAN+rVV10 relaxed the lowest few at each charge in the main cell of 108 sites at Γ, and HSE06, which has no dispersion here, relaxed the lowest few of those, and each charge's shape at the next. r²SCAN+rVV10 also tried HSE06's lowest. rev-vdW-DF2 relaxed only r²SCAN+rVV10's lowest, or failing that HSE06's. Each of these three functionals has its own lattice, which is held. Forces were brought under 0.025 eV/Å. The charges from −2 to +2 were tried. The screened hybrid is a single point on HSE06's structure. It is r²SCAN with a share of exact exchange that follows the sheet's calculated screening, from 7% at short range to 100% at long range. Spin–orbit coupling is only in the values that name it, which are single points with any moment along the normal. Each listed charge's lowest state in the main cell was tested by our DFT code's search for lower electronic states. A charged cell is corrected to a lone defect by our own form of the dielectric-slab correction (after Komsa and others, Phys. Rev. X 4, 031044), with r²SCAN+rVV10's static polarisabilities and the far atoms' potentials.", "lab_check_and_known_error": "This kind missed its lab check for levels, sites and ionisation energies, and passed it for the type of doping. The levels were measured by tunnelling in Mo and W dichalcogenides on substrates, while these sheets are free, and are themselves uncertain by 0.1 to 0.35 eV. With spin–orbit shifts added, HSE06's one-electron levels missed 21 measured depths by 0.30 eV on average (14% of the gap, against a mark of 10%), mostly by being shallower, and ordered 87% of clearly different pairs rightly. Its charge transition levels missed 12 by 0.29 eV (15%), the screened hybrid's by 0.27 (14%), and both ordered only 55% rightly. HSE06 had the measured type of doping in 24 of 26 cases, and the site, shape or spin in 10 of 14, some of them measured on thicker crystals, and two hosts' ionisation energies missed by 3% on average. Before doubtful measurements were set aside those were 25 of 29, 10 of 15 and, for three hosts, 6%. No formation energy was checked against a measurement. In r²SCAN+rVV10, and mostly in Mo and W dichalcogenides, a cell about twice as large moved formation energies and levels by 0.02 eV on average (under 1% of the mean energy or gap), though a shallow carrier's can move by 0.2. In that functional VASP repeated 49 formation energies to 0.02 eV on average (0.7% of their mean size), and 99 levels to under 0.01 eV (0.3% of the gap). In 59 cases from across this kind, a search with three times the starts found an HSE06 state that was over 0.1 eV lower (4% of a typical gap) at 10 of 195 charges, by up to 0.85 eV, though at none in a Mo or W dichalcogenide.", "definitions": "A defect counts as named while its guests stay near their sites and no other atom leaves its own by most of a bond. Other defects of the same atoms, such as swaps, weren't searched in full. Charge transition levels are thermodynamic, between the lowest shapes and spins found at each charge, and include the weakly screened energy of charging a sheet in vacuum. Of the band gaps, only the screened hybrid's and G₀W₀'s have that energy too, so a level just beyond another method's edge (a negative depth) can be inside a free sheet's gap. The screened hybrid's depths can be a few tenths of an eV too large, as its gap is mostly wider than G₀W₀'s and lacks spin–orbit coupling. A substrate or a dielectric would narrow the gap, and make donors and acceptors shallower. A carrier spreads over the cell if its mean weight on the outer half of the atoms is over 60% of that on all. A charge that is only such a carrier isn't counted, and a method that doesn't hold a charge has no value for its levels. A defect that is positive at mid-gap acts as a donor, and one that is negative as an acceptor, while a neutral one may still be a deep trap. There two charges are given where a level lies within 0.1 eV, and a neutral defect's spread carrier counts as given up. The screening length is 2π times the in-plane polarisability. One-electron levels are Kohn–Sham eigenvalues above that method's valence band, aligned by the far atoms with no charge correction. They're among the ten bands on either side of the last filled one, less those that spread over the cell. Without spin or spin–orbit coupling each holds two electrons. HSE06's solid reservoirs have r²SCAN+rVV10's cells, which are scaled to its own minimum unless they hold layers, chains or molecules. In a limit that is rich in one of the host's elements, the monolayer sets the other's, and no further compound is considered. A method in which the monolayer is unstable against its elements has no such limits. Heights count from the bent sheet, and nearest atoms are in Å from the defect's middle, with z along the normal. Moments are Hirshfeld's. A small v is a vacancy.", "notes": ["In HSE06 the level to the charge +2 lies well inside the valence band, and isn't listed.", "In the screened hybrid the charge +1 is stable over less than 0.15 eV, which is within the method's error.", "In the screened hybrid the charge -2 is stable over less than 0.15 eV, which is within the method's error."], "host_values": {"lattice_constants_Å": {"HSE06": [3.159], "r²SCAN+rVV10": [3.17], "rev-vdW-DF2": [3.173]}, "bonds_in_HSE06_Å": {"W–S": [2.4]}, "band_gap_eV": {"HSE06": 2.36, "screened hybrid": 2.93, "r²SCAN+rVV10": 1.97, "rev-vdW-DF2": 1.86, "r²SCAN+rVV10 with spin–orbit coupling": 1.71, "G₀W₀ from r²SCAN, on HSE06's structure": 2.7}, "valence_band_from_the_vacuum_eV": {"HSE06": -6.11, "screened hybrid": -6.43, "r²SCAN+rVV10": -5.95, "rev-vdW-DF2": -5.93, "r²SCAN+rVV10 with spin–orbit coupling": -5.72}, "static_screening_length_in_r²SCAN+rVV10_Å": 37.7, "formation_energy_eV_per_formula_unit": {"HSE06": -2.74, "r²SCAN+rVV10": -2.55, "rev-vdW-DF2": -2.49}}, "formation_energy_when_neutral_eV": {"from graphite and α-S": {"HSE06": 7.07, "r²SCAN+rVV10": 6.95, "rev-vdW-DF2": 6.64}, "on the two limits": "They are lower bounds, since a guest's own compounds with the host's elements may form first, which can raise them by several eV.", "W-rich, with C from graphite": {"HSE06": 4.33, "r²SCAN+rVV10": 4.4, "rev-vdW-DF2": 4.15}, "S-rich, with C from graphite": {"HSE06": 7.07, "r²SCAN+rVV10": 6.95, "rev-vdW-DF2": 6.64}}, "energy_to_part_it_into_its_two_neutral_defects_eV": {"HSE06": -0.06, "r²SCAN+rVV10": -0.05, "rev-vdW-DF2": -0.04}, "charge_with_the_Fermi_level_at_mid_gap": {"HSE06": "0", "screened hybrid": "0 or -1", "r²SCAN+rVV10": "0", "rev-vdW-DF2": "0"}, "charges_stable_within_the_gap": {"HSE06": [0, -1], "screened hybrid": [1, 0, -1, -2]}, "charge_transition_levels": [{"transition": "(+1/0)", "from_the_vacuum_eV": {"HSE06": -6.33, "screened hybrid": -6.32, "r²SCAN+rVV10": -6.23}, "above_the_valence_band_eV": {"HSE06": -0.21, "screened hybrid": 0.12, "r²SCAN+rVV10": -0.28}, "below_the_conduction_band_eV": {"HSE06": 2.58, "screened hybrid": 2.81, "r²SCAN+rVV10": 2.25}}, {"transition": "(0/-1)", "from_the_vacuum_eV": {"HSE06": -4.83, "screened hybrid": -4.88, "r²SCAN+rVV10": -4.84, "rev-vdW-DF2": -4.82, "r²SCAN+rVV10 with spin–orbit coupling": -4.83}, "above_the_valence_band_eV": {"HSE06": 1.29, "screened hybrid": 1.56, "r²SCAN+rVV10": 1.12, "rev-vdW-DF2": 1.11, "r²SCAN+rVV10 with spin–orbit coupling": 0.9}, "below_the_conduction_band_eV": {"HSE06": 1.07, "screened hybrid": 1.37, "r²SCAN+rVV10": 0.86, "rev-vdW-DF2": 0.75, "r²SCAN+rVV10 with spin–orbit coupling": 0.81}}, {"transition": "(-1/-2)", "from_the_vacuum_eV": {"HSE06": -3.59, "screened hybrid": -3.61, "r²SCAN+rVV10": -3.64, "rev-vdW-DF2": -3.76, "r²SCAN+rVV10 with spin–orbit coupling": -3.64}, "above_the_valence_band_eV": {"HSE06": 2.52, "screened hybrid": 2.82, "r²SCAN+rVV10": 2.31, "rev-vdW-DF2": 2.17, "r²SCAN+rVV10 with spin–orbit coupling": 2.08}, "below_the_conduction_band_eV": {"HSE06": -0.16, "screened hybrid": 0.11, "r²SCAN+rVV10": -0.34, "rev-vdW-DF2": -0.31, "r²SCAN+rVV10 with spin–orbit coupling": -0.37}}], "agreement_of_the_methods": "HSE06, r²SCAN+rVV10 and rev-vdW-DF2 agree on the sign of the formation energy from the elements, and span 0.43 eV, or 6% of the largest. HSE06, screened hybrid, r²SCAN+rVV10 and rev-vdW-DF2 agree on its charge at mid-gap, though a level lies close to there. From the vacuum, the 3 functionals' (+1/0) levels span 0.10 eV, or 4% of HSE06's gap. From the vacuum, the 4 functionals' (0/-1) levels span 0.06 eV, or 3% of HSE06's gap. From the vacuum, the 4 functionals' (-1/-2) levels span 0.17 eV, or 7% of HSE06's gap.", "states": [{"charge": 1, "method": "HSE06", "net_spin_μB": 1, "structure": "One C lies 0.74 Å inwards and 0.06 Å sideways from a site of S, with 3 W at 1.98 and 2.04 (×2) Å. A site of S is empty, and around it W–W is 2.97 and 3.02 (×2) Å, against 3.16 Å in the perfect sheet. The two sites are 3.16 Å apart, in one plane of atoms.", "largest_moments_μB": ["W 0.19", "W 0.13", "W 0.12", "W 0.09", "W 0.07"], "Bader_charges_e": ["C -1.03"], "one_electron_levels_in_the_gap_eV": {"HSE06": ["1.18: up, empty, 41% on W, 35% on S, 24% on C", "1.91: up, empty, 69% on W, 30% on S", "2.12: up, empty, 63% on W, 30% on S, 7% on C", "0.34: down, empty, 64% on W, 29% on S, 7% on C", "1.19: down, empty, 41% on W, 35% on S, 24% on C", "1.93: down, empty, 69% on W, 30% on S", "2.20: down, empty, 64% on W, 31% on S, 6% on C"]}, "charge_correction_eV": 0.76, "nearest_atoms": ["C 0.76 -1.38 0.72", "W 0.82 -3.18 -0.10", "W -0.73 -0.33 -0.17", "W 2.35 -0.42 -0.14", "W 0.73 2.25 -0.17", "W -2.29 2.27 -0.16", "S 0.79 -1.36 -1.77", "S 2.24 1.35 1.45", "S -2.22 -1.26 1.46", "S -3.80 1.39 1.48", "S 0.76 4.02 1.45", "S -2.29 4.04 1.46", "S 3.89 -1.35 1.47", "S -0.75 -4.04 1.51", "S 2.39 -4.06 1.50", "S -0.78 1.42 -1.80", "W -2.34 -3.17 -0.04"]}, {"charge": 0, "method": "HSE06", "net_spin_μB": 0, "structure": "One C lies 0.71 Å inwards and 0.06 Å sideways from a site of S, with 3 W at 2.02 Å. A site of S is empty, and around it W–W is 3.00 (×2) and 3.04 Å, against 3.16 Å in the perfect sheet. The two sites are 3.16 Å apart, in one plane of atoms.", "Bader_charges_e": ["C -1.03"], "one_electron_levels_in_the_gap_eV": {"HSE06": ["1.24: empty, 41% on W, 35% on S, 24% on C", "2.05: empty, 69% on W, 31% on S", "2.26: empty, 66% on W, 29% on S, 5% on C"], "r²SCAN+rVV10 with spin–orbit coupling": ["0.65 (×2): empty", "1.38 (×2): empty", "1.61 (×2): empty"]}, "nearest_atoms": ["C 0.76 -1.35 0.74", "W 2.34 -0.48 -0.17", "W 0.81 -3.18 -0.11", "W -0.74 -0.39 -0.21", "W 0.73 2.22 -0.17", "W -2.28 2.23 -0.16", "S 0.79 -1.40 -1.80", "S 2.24 1.29 1.44", "S -2.22 -1.29 1.45", "S -3.80 1.35 1.47", "S 0.76 3.99 1.46", "S -2.29 4.00 1.46", "S 3.89 -1.38 1.47", "S -0.75 -4.06 1.49", "S 2.38 -4.07 1.48", "S -0.78 1.39 -1.80", "W -2.34 -3.19 -0.05"]}, {"charge": -1, "method": "HSE06", "net_spin_μB": 1, "structure": "One C lies 0.60 Å inwards and 0.07 Å sideways from a site of S, with 3 W at 2.02 (×2) and 2.06 Å. A site of S is empty, and around it W–W is 2.99, 3.02 and 3.10 Å, against 3.16 Å in the perfect sheet. The two sites are 3.16 Å apart, in one plane of atoms.", "largest_moments_μB": ["C 0.42", "W 0.15", "S 0.06"], "Bader_charges_e": ["C -1.08"], "one_electron_levels_in_the_gap_eV": {"HSE06": ["0.11: up, filled, 67% on W, 29% on S", "0.65: up, filled, 46% on W, 34% on S, 20% on C", "2.22: up, empty, 70% on W, 29% on S", "2.32: up, empty, 63% on W, 33% on S", "0.12: down, filled, 67% on W, 28% on S, 5% on C", "1.69: down, empty, 47% on W, 33% on S, 20% on C", "2.28: down, empty, 69% on W, 30% on S"], "r²SCAN+rVV10 with spin–orbit coupling": ["0.44: filled", "1.07: empty", "1.53: empty", "1.61: empty", "1.70: empty"]}, "charge_correction_eV": 0.79, "nearest_atoms": ["C 0.77 -1.34 0.85", "W -0.71 -0.45 -0.21", "W 2.32 -0.50 -0.16", "W 0.80 -3.16 -0.12", "W 0.72 2.21 -0.16", "W -2.27 2.22 -0.15", "S 0.79 -1.41 -1.82", "S 2.24 1.28 1.45", "S -2.22 -1.31 1.44", "S -3.80 1.34 1.47", "S 0.75 3.97 1.47", "S -2.29 3.99 1.48", "S 3.87 -1.38 1.47", "S -0.74 -4.06 1.49", "S 2.36 -4.07 1.48", "S -0.78 1.35 -1.78"]}, {"charge": -2, "method": "HSE06", "net_spin_μB": 0, "structure": "One C lies 0.57 Å inwards and 0.08 Å sideways from a site of S, with 3 W at 1.96, 2.02 and 2.07 Å. A site of S is empty, and around it W–W is 2.96, 3.03 and 3.18 Å, against 3.16 Å in the perfect sheet. The two sites are 3.15 Å apart, in one plane of atoms.", "Bader_charges_e": ["C -1.17"], "one_electron_levels_in_the_gap_eV": {"HSE06": ["0.08: filled, 69% on W, 30% on S", "0.26: filled, 65% on W, 29% on S, 7% on C", "1.08: filled, 46% on W, 33% on S, 21% on C"], "r²SCAN+rVV10 with spin–orbit coupling": ["0.01 (×2): filled", "0.19 (×2): filled", "0.83 (×2): filled"]}, "charge_correction_eV": 3.18, "nearest_atoms": ["C 0.77 -1.33 0.88", "W -0.65 -0.52 -0.20", "W 2.30 -0.52 -0.16", "W 0.81 -3.14 -0.12", "W 0.71 2.19 -0.13", "W -2.25 2.23 -0.14", "S 0.81 -1.44 -1.86", "S 2.26 1.27 1.45", "S -3.80 1.34 1.47", "S -2.24 -1.32 1.42", "S 0.75 3.97 1.48", "S -2.28 3.99 1.49", "S 3.87 -1.38 1.46", "S -0.73 -4.06 1.49", "S 2.35 -4.07 1.49", "S -0.77 1.31 -1.75"]}], "run_times": ["r²SCAN+rVV10 single point in our DFT code (48 atoms): 13 s on 4 vCPUs (AMD EPYC).", "r²SCAN+rVV10 rough relaxations of the search, up to eight in turn, in our DFT code, 15 runs (47 atoms): 51 to 1,455 s each on 4 vCPUs (AMD EPYC, Intel Xeon).", "relaxations with a learned potential, and not DFT (47 atoms): 8 s on one shared H100.", "relaxations with the learned potential PET-MAD, and not DFT (47 atoms): 86 s on 16 vCPUs (Intel Xeon).", "r²SCAN+rVV10 single point in our DFT code, 6 runs (107 to 108 atoms): 21 to 202 s each on 16 vCPUs (AMD EPYC, Intel Xeon).", "r²SCAN+rVV10 relaxation in our DFT code, 8 runs (107 atoms): 80 to 289 s each on 16 vCPUs (AMD EPYC, AMD EPYC 9755, Intel Xeon).", "HSE06 single point in our DFT code (108 atoms): 15 s on one H200.", "HSE06 relaxation in our DFT code, 3 runs (107 atoms): 126 to 501 s each on 16 vCPUs (AMD EPYC, Intel Xeon).", "HSE06 relaxation in our DFT code, 2 runs (107 atoms): 12 to 17 s each on one H100.", "HSE06 search for a lower electronic state in our DFT code, 5 runs (107 atoms): 31 to 62 s each on one H100.", "screened hybrid single point in our DFT code (108 atoms): 20 s on one H200.", "screened hybrid single point with a search for a lower electronic state in our DFT code, 5 runs (107 atoms): 34 to 88 s each on one H100.", "rev-vdW-DF2 single point in our DFT code (108 atoms): 19 s on 16 vCPUs (AMD EPYC).", "rev-vdW-DF2 relaxation with a search for a lower electronic state in our DFT code, 5 runs (107 atoms): 61 to 416 s each on 16 vCPUs (AMD EPYC, Intel Xeon).", "r²SCAN+rVV10 search for a lower electronic state in our DFT code, 4 runs (107 atoms): 206 to 501 s each on 16 vCPUs (AMD EPYC, Intel Xeon).", "r²SCAN+rVV10 spin–orbit single point in our DFT code (108 atoms): 9 s on one H200.", "r²SCAN+rVV10 spin–orbit single point with a search for a lower electronic state in our DFT code, 4 runs (107 atoms): 19 to 31 s each on one H100."]}